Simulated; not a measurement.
{"formula": "PbSiO3", "space_group": "P2/c", "property": "relaxed structure and ground state", "method": {"name": "optB86b-vdW", "program": "VASP 6.6.1", "in_general": "The crystal is relaxed with density functional theory in VASP, a plane-wave PAW code, using optB86b-vdW, a nonlocal van der Waals functional, with spin. DFT starts from a learned potential's guess (PET-MAD or PET-OMat) where that lies near the starting structure, and from the starting structure too where the guess goes far. A few collinear magnetic orders are tried wherever a moment survives, and the relaxation keeps the starting symmetry unless such an order lowers it. All this is at 0 K, for perfectly ordered crystals, without zero-point energy, spin–orbit coupling or a Hubbard U. VASP gives the energies, forces and stresses, and our own optimiser moves the atoms and the cell, with the stress corrected for the finite cutoff.", "caveats": ["Spin–orbit coupling, which is left out, may narrow this gap. In our tests on 186 insulators with lead, pooled over methods from PBE and r²SCAN to hybrids and G₀W₀, it took 0.3 eV off the gap in the median, and up to 1.4."]}, "values": {"volume_Å3_per_atom": 14.94, "density_g_per_cm3": 6.3, "formation_energy_eV_per_atom": -2.278, "band_gap_eV": 3.07, "least_direct_gap_eV": 3.11, "magnetic_order": "none"}, "structure": {"cell": {"a": 11.218, "b": 7.052, "c": 13.009, "beta": 119.45}, "sites": [["Pb", "4g", 0.1277, 0.4329, 0.1731], ["Pb", "4g", 0.1951, 0.1979, 0.9025], ["Pb", "4g", 0.4413, 0.1153, 0.3507], ["Si", "4g", 0.1379, 0.0935, 0.6107], ["Si", "4g", 0.2494, 0.3189, 0.4644], ["Si", "4g", 0.4635, 0.3747, 0.8464], ["O", "2a", 0, 0, 0], ["O", "2f", 0.5, 0.7295, 0.25], ["O", "4g", 0.0953, 0.2125, 0.6964], ["O", "4g", 0.1377, 0.4507, 0.3565], ["O", "4g", 0.1842, 0.2669, 0.5507], ["O", "4g", 0.2462, 0.0775, 0.1696], ["O", "4g", 0.2856, 0.1262, 0.4175], ["O", "4g", 0.3634, 0.444, 0.2889], ["O", "4g", 0.3868, 0.4503, 0.5443], ["O", "4g", 0.4009, 0.2105, 0.8944]], "relaxed_in": "optB86b-vdW", "starting_structure": "a measured one from the Crystallography Open Database", "before_relaxation": {"space_group": "P2/c", "cell": {"a": 11.23, "b": 7.08, "c": 12.951, "beta": 119.57}, "sites": [["Pb", "4g", 0.1292, 0.4333, 0.1739], ["Pb", "4g", 0.199, 0.1959, 0.9001], ["Pb", "4g", 0.4373, 0.1143, 0.3469], ["Si", "4g", 0.1378, 0.093, 0.6086], ["Si", "4g", 0.2494, 0.3176, 0.4616], ["Si", "4g", 0.4641, 0.3746, 0.8461], ["O", "2a", 0, 0, 0], ["O", "2f", 0.5, 0.7249, 0.25], ["O", "4g", 0.1005, 0.2065, 0.6964], ["O", "4g", 0.1399, 0.4503, 0.3538], ["O", "4g", 0.1842, 0.2542, 0.5424], ["O", "4g", 0.2501, 0.0735, 0.171], ["O", "4g", 0.289, 0.1272, 0.4159], ["O", "4g", 0.3626, 0.4442, 0.2868], ["O", "4g", 0.3838, 0.4403, 0.5419], ["O", "4g", 0.3999, 0.2125, 0.8929]]}}, "measured": ["Measured at an unlisted temperature: a = 11.230 Å, b = 7.080 Å, c = 12.951 Å and β = 119.57° (Boucher and Peacor, Zeitschrift für Kristallographie 126, 98, 1968; COD 9008141). The relaxed volume is 0.1% larger. In the measured cell, the relaxed fractional coordinates put every atom within 0.14 Å of its measured place."], "notes_on_the_results": {"notes": ["Relaxed PbSiO₃: space group P2/c, 60 atoms in the primitive cell, 14.94 Å³ per atom, 6.30 g/cm³", "Neighbours: Pb1 has 6 O at 2.31 to 2.90 Å [2 more O at 3.47 to 3.52 Å]. Pb2 has 5 O at 2.35 to 2.86 Å [1 more O at 3.21 Å]. Pb3 has 5 O (4 at 2.30 to 2.47 and 1 at 2.97 Å) [1 more O at 3.22 Å]. Si1, Si2 and Si3 have 4 O at 1.61 to 1.67 Å [SiO₄ tetrahedron, angles 102 to 118°]. O1 has 2 Si at 1.65 Å (180° apart). O2 and O9 have 2 Si at 1.65 to 1.67 Å (126 to 128° apart). O3 and O4 have 1 Si at 1.64 Å and 3 Pb at 2.34 to 2.86 Å. O5 has 2 Si at 1.65 and 1.67 Å (146° apart) and 1 Pb at 2.90 Å. O6 has 1 Si at 1.61 Å and 2 Pb at 2.31 and 2.85 Å. O7 and O8 have 1 Si at 1.62 Å and 2 Pb at 2.30 to 2.47 Å. O10 has 1 Si at 1.63 Å and 3 Pb (1 at 2.37, 1 at 2.46 and 1 at 2.97 Å). The shortest Si–Si distance is 2.96 Å, Pb–Si 3.43 Å and Pb–Pb 3.46 Å.", "Formation energy: −2.278 eV per atom, from fcc Pb (space group Fm-3m), Si (space group Fd-3m) and O₂ molecules.", "Magnetism: no moments survive from a start with parallel spins.", "Band gap (optB86b-vdW): 3.07 eV, indirect, from a point near k = (0.03, 0.5, −0.45) to the zone-boundary point k = (0, 0.5, 0). At their nearest, the two edges' k-points lie 0.24 Å⁻¹ apart. The least direct gap is 3.11 eV, at a point near k = (0.01, 0.5, −0.13). Spin–orbit coupling, which is left out, may narrow this gap. In our tests on 186 insulators with lead, pooled over methods from PBE and r²SCAN to hybrids and G₀W₀, it took 0.3 eV off the gap in the median, and up to 1.4. Here k is in the reciprocal axes of the conventional cell."]}, "run_times": {"this_calculation": ["The learned potential PET-MAD, first guess at the structure, which DFT may not use (60 atoms): 14 s on 4 vCPUs (Intel Xeon).", "VASP, optB86b-vdW single point, 2 runs (60 atoms): 7.4 min (9 k-points, spin-polarised, light settings) and 12 min (24 k-points) on 32 vCPUs.", "The learned potential PET-OMat, finite-difference Hessian to precondition DFT's relaxation (60 atoms): 16 s on 4 vCPUs (AMD EPYC).", "VASP, optB86b-vdW relaxation (60 atoms, 9 k-points, 4 steps): 16 min on 32 vCPUs (Intel Xeon).", "VASP, optB86b-vdW single point with band energies (60 atoms, 12 k-points, bands at 134 k-points): 83 min on 32 vCPUs (AMD EPYC).", "Together these used 63 vCPU-hours."]}}